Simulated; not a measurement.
{"material": "amorphous SiO₂/largely crystalline HfO₂ with an oxide layer of Y, at 3.6×10¹⁴ cations/cm²", "family": "thinner and thicker dipole layers between amorphous silica and largely crystalline hafnia", "design": {"dopant": "Y", "codopant": null, "share": 50, "cations": 4}, "added_cations_1e14_per_cm2": {"Y": 3.63}, "method": "Learned potentials made this structure. NEP89 quenched the two films, and PET-MAD relaxed them, and then, with every mass set to 25 u, melted the middle of the stack at 5000 K, held it at 3200 K for 4.5 ps, cooled it to 1400 K in 9 ps and then to 100 K, and relaxed it. r²SCAN at 500 eV (PAW, Γ point, dipole correction) then relaxed it for up to 12 steps, towards 0.12 eV/Å. Atoms tagged 0 stayed where the potentials put them, and those tagged 2 moved as one body. The undoped stacks' and crystalline oxides' values were calculated beforehand in the DFT code, with the same PAW files. A threshold shift is the vacuum step of a blank, which is the same stack with a layer of HfO₂, less this stack's. The blank's layer has as many cations as this one. What HSE06 adds to the blank is taken from a blank with eight. No cell was tested for whether bonds still join the silica to the hafnia.", "check_against_measurements": "At this dose the method failed its check. With La, Al and Y, mean shifts from the blank were 0.165 V off, where predicting no shift gives 0.166, though the three came out in the measured order. From the stack with no layer, which wasn't the check's zero, they were 0.05 V off. The measured values were interpolated or scaled from other doses, and the other elements and quantities are unchecked at this one. Measured with Y alone, in other stacks: −0.14 V for 0.1 nm of its oxide, and −0.22 V for 0.7 nm (Zheng et al., IEEE Transactions on Electron Devices, 2022).", "limits": "There is no silicon channel, gate metal or fixed charge, and the layer was put at the interface by hand. The potentials have no explicit long-range electrostatics. PET-MAD's energies favour large dipoles more than r²SCAN's do, so it probably exaggerates differences between layers. The slab's free faces can set its gap. The melt's height is fixed by an assumed volume for each oxide, which the added thickness mostly repeats.", "note": "This is one small glass. Its step scatters from glass to glass by 0.6 to 1.2 V, depending on the layer, so only the mean of many is a prediction. A state's shares are as the DFT code divides it among the atoms, and another division would give other shares.", "zero_of_the_shifts": "The blank only adds HfO₂ to HfO₂, which should shift nothing, yet its vacuum step lies 0.21 ± 0.05 V from that of the stack with no layer, for an unknown cause. So the zero of these shifts is unsure by about that much, and those from the blank were mostly more negative than the measured ones. This layer's mean shift is negative from the blank and positive from the stack with no layer, so the calculation doesn't show which way it moves a threshold.", "threshold_shift_of_all_cells_V": {"mean": -0.165, "standard_error": 0.071, "cells": 128, "mean_from_the_stack_with_no_layer": 0.048}, "r2SCAN": {"vacuum_step_hafnia_less_silica_eV": -1.847, "slab_gap_eV": 3.678, "highest_filled_state_shares": {"O": 0.95, "Si": 0.04, "Hf": 0.01, "Y": 0.01}, "lowest_empty_state_shares": {"O": 0.4, "Si": 0.0, "Hf": 0.59, "Y": 0.0}, "threshold_shift_V": 0.575, "largest_force_left_eV_per_angstrom": 0.113, "dopants": {"Y": {"effective_coordination_number": 5.29, "oxygen_bond_angstrom": 2.288, "share_of_its_oxygens_on_Si": 0.48, "share_of_its_oxygens_on_Hf": 0.67}}, "Si_O_Si_bridges": 42, "oxygens_on_one_Si": 12, "O_O_bonds": 0}, "structure_from_the_learned_potentials": {"cell_angstrom": [10.5, 10.5, 28.0], "elements": "O Si O O O Si Si Si Si O O Si O O O O Si O O O O O O Si O Si O O O O O Si O O O O Si O O Si O O Si O Si Si O O O Si Si Si Si O Si Si O Si O O O Si Si O O O O O O O O O O Hf O O O Hf Hf Hf O O O Hf O O O O Hf Hf Hf Hf O Hf Hf O O O O O Hf Hf O O O Hf Hf Hf O O O O O O O Hf O O O O O O O Hf O O Hf Hf Hf O O Hf O O O O Hf O O O O O O Hf O O O O Y Y Y O O Y", "tags": "1001110111111100000110001101011101111010101110000101000111010000011100012222111221212111111121221122212122212222111211122112121221112211221122121111111111", "positions_angstrom": [[5.157, 0.004, 11.701], [4.524, 10.298, 6.032], [1.972, 4.996, 6.578], [3.32, 0.087, 9.933], [2.307, 3.651, 11.118], [4.789, 2.77, 14.02], [3.104, 3.962, 7.148], [9.748, 6.469, 12.432], [5.866, 9.092, 11.176], [0.876, 8.621, 10.523], [8.404, 6.595, 13.288], [0.731, 8.971, 12.123], [3.041, 1.343, 12.183], [7.475, 3.195, 10.731], [4.598, 0.019, 7.67], [3.506, 0.895, 5.369], [0.924, 6.164, 7.043], [7.426, 4.479, 6.425], [9.435, 8.549, 8.742], [0.816, 2.307, 13.078], [7.424, 9.256, 11.594], [1.912, 10.171, 6.974], [0.801, 6.593, 8.612], [9.848, 1.529, 6.376], [0.297, 7.639, 12.91], [3.475, 6.062, 17.874], [3.828, 8.836, 5.808], [7.922, 1.2, 12.417], [4.62, 3.964, 6.481], [3.316, 3.328, 13.611], [4.392, 5.223, 10.847], [10.446, 7.571, 9.641], [3.237, 8.404, 8.326], [5.75, 2.686, 12.689], [5.733, 5.519, 13.08], [10.473, 5.058, 12.746], [4.064, 1.064, 10.992], [7.57, 10.186, 7.625], [8.079, 3.667, 13.344], [2.565, 8.672, 6.852], [9.901, 10.035, 12.31], [9.697, 3.078, 6.783], [7.313, 2.757, 12.277], [5.326, 7.669, 11.708], [5.605, 6.03, 11.592], [2.15, 1.126, 6.252], [9.974, 0.565, 7.689], [9.91, 5.659, 6.659], [6.497, 2.114, 7.012], [3.619, 3.989, 10.158], [7.138, 0.727, 6.442], [8.522, 10.454, 11.532], [8.919, 4.444, 7.131], [8.658, 4.427, 8.749], [4.135, 9.626, 8.955], [7.313, 4.448, 9.698], [5.519, 9.089, 9.597], [2.263, 2.75, 12.493], [6.092, 4.233, 8.627], [1.896, 9.679, 12.932], [2.488, 2.455, 7.148], [8.942, 10.105, 8.507], [6.124, 3.7, 7.084], [1.508, 7.546, 6.369], [8.492, 1.073, 5.597], [6.904, 5.747, 10.589], [8.764, 0.297, 9.978], [9.652, 6.708, 10.768], [3.309, 4.565, 8.613], [6.03, 0.002, 5.496], [0.724, 1.404, 5.519], [4.39, 2.485, 10.217], [3.568, 2.882, 20.813], [5.318, 3.998, 21.095], [0.071, 5.408, 20.613], [5.311, 5.369, 22.563], [0.412, 4.079, 17.88], [7.155, 0.639, 18.581], [6.948, 5.708, 18.51], [7.071, 1.415, 22.204], [7.069, 0.158, 20.622], [8.937, 1.726, 18.491], [1.817, 0.119, 22.576], [5.273, 3.165, 17.29], [7.066, 8.132, 20.805], [5.42, 9.079, 15.133], [1.667, 9.588, 18.801], [8.937, 9.662, 18.795], [1.855, 8.393, 17.13], [3.609, 0.552, 18.526], [10.376, 5.86, 18.546], [10.11, 3.707, 14.126], [3.556, 5.409, 20.613], [8.679, 3.246, 16.969], [8.822, 3.997, 21.097], [8.815, 5.372, 22.564], [5.599, 4.16, 19.005], [5.35, 1.569, 18.772], [8.824, 0.119, 22.574], [5.319, 0.12, 22.577], [5.316, 9.25, 21.104], [1.866, 3.001, 16.983], [3.565, 0.158, 20.62], [1.891, 1.785, 18.943], [0.071, 2.882, 20.815], [3.562, 6.66, 22.198], [1.819, 3.999, 21.101], [0.21, 0.722, 18.6], [0.07, 0.16, 20.616], [0.064, 8.134, 20.808], [5.322, 2.562, 22.624], [1.811, 7.812, 22.628], [9.182, 4.704, 15.662], [5.233, 9.458, 18.964], [3.608, 9.729, 16.977], [3.57, 1.413, 22.204], [6.965, 1.908, 16.848], [0.001, 7.511, 17.146], [4.954, 6.627, 18.384], [1.821, 2.562, 22.631], [5.316, 7.81, 22.626], [8.678, 4.422, 18.872], [3.449, 7.176, 16.599], [7.063, 6.662, 22.193], [1.222, 3.622, 15.316], [7.061, 5.408, 20.609], [5.262, 8.433, 17.105], [8.816, 9.25, 21.1], [0.07, 1.411, 22.204], [6.922, 9.789, 17.126], [1.999, 6.493, 18.496], [8.63, 8.413, 17.173], [7.072, 2.883, 20.81], [8.812, 7.812, 22.625], [5.385, 3.662, 15.22], [0.736, 1.19, 16.73], [1.814, 9.25, 21.101], [3.564, 8.133, 20.814], [3.634, 1.95, 16.957], [4.858, 1.197, 14.534], [1.815, 5.37, 22.575], [8.82, 2.563, 22.631], [8.636, 6.922, 18.728], [0.064, 6.664, 22.198], [8.925, 9.603, 15.51], [3.444, 4.501, 17.434], [1.538, 9.376, 15.493], [6.99, 7.197, 16.794], [3.524, 9.942, 14.462], [7.176, 5.425, 14.607], [0.061, 0.324, 14.695], [9.16, 2.033, 15.252], [6.98, 4.478, 16.911], [6.963, 0.308, 15.154]]}, "structure_after_r2SCAN": {"cell_angstrom": [10.5, 10.5, 28.0], "elements": "O Si O O O Si Si Si Si O O Si O O O O Si O O O O O O Si O Si O O O O O Si O O O O Si O O Si O O Si O Si Si O O O Si Si Si Si O Si Si O Si O O O Si Si O O O O O O O O O O Hf O O O Hf Hf Hf O O O Hf O O O O Hf Hf Hf Hf O Hf Hf O O O O O Hf Hf O O O Hf Hf Hf O O O O O O O Hf O O O O O O O Hf O O Hf Hf Hf O O Hf O O O O Hf O O O O O O Hf O O O O Y Y Y O O Y", "tags": "1001110111111100000110001101011101111010101110000101000111010000011100012222111221212111111121221122212122212222111211122112121221112211221122121111111111", "positions_angstrom": [[5.11, 0.006, 11.742], [4.524, 10.298, 6.032], [1.972, 4.996, 6.578], [3.31, 0.09, 9.933], [2.3, 3.672, 11.05], [4.87, 2.935, 13.901], [3.104, 3.962, 7.148], [9.789, 6.574, 12.355], [5.873, 9.127, 11.178], [0.923, 8.65, 10.42], [8.459, 6.732, 13.214], [0.791, 9.031, 12.001], [3.09, 1.422, 12.2], [7.552, 3.191, 10.677], [4.598, 0.019, 7.67], [3.506, 0.895, 5.369], [0.924, 6.164, 7.043], [7.426, 4.479, 6.425], [9.435, 8.549, 8.742], [0.884, 2.405, 13.086], [7.418, 9.333, 11.63], [1.912, 10.171, 6.974], [0.801, 6.593, 8.612], [9.848, 1.529, 6.376], [0.352, 7.728, 12.824], [3.566, 6.297, 17.646], [3.828, 8.836, 5.808], [7.982, 1.263, 12.439], [4.62, 3.964, 6.481], [3.399, 3.484, 13.489], [4.402, 5.23, 10.83], [10.463, 7.596, 9.601], [3.237, 8.404, 8.326], [5.829, 2.808, 12.58], [5.748, 5.609, 13.044], [10.531, 5.167, 12.602], [4.055, 1.08, 10.971], [7.57, 10.186, 7.625], [8.153, 3.795, 13.273], [2.565, 8.672, 6.852], [9.962, 10.104, 12.214], [9.697, 3.078, 6.783], [7.404, 2.847, 12.237], [5.323, 7.694, 11.639], [5.61, 6.061, 11.546], [2.15, 1.126, 6.252], [9.974, 0.565, 7.689], [9.91, 5.659, 6.659], [6.497, 2.114, 7.012], [3.637, 4.002, 10.132], [7.138, 0.727, 6.442], [8.541, 10.504, 11.516], [8.919, 4.444, 7.131], [8.658, 4.427, 8.749], [4.135, 9.626, 8.955], [7.321, 4.455, 9.678], [5.546, 9.165, 9.598], [2.311, 2.846, 12.456], [6.092, 4.233, 8.627], [2.008, 9.734, 12.704], [2.488, 2.455, 7.148], [8.942, 10.105, 8.507], [6.124, 3.7, 7.084], [1.508, 7.546, 6.369], [8.492, 1.073, 5.597], [6.914, 5.751, 10.568], [8.735, 0.324, 9.959], [9.626, 6.789, 10.718], [3.309, 4.565, 8.613], [6.03, 0.002, 5.496], [0.724, 1.404, 5.519], [4.395, 2.49, 10.19], [3.664, 3.145, 20.563], [5.414, 4.262, 20.845], [0.167, 5.672, 20.363], [5.407, 5.632, 22.314], [0.586, 4.291, 17.773], [7.233, 0.823, 18.33], [7.042, 5.944, 18.273], [7.167, 1.679, 21.954], [7.165, 0.422, 20.372], [9.028, 1.936, 18.295], [1.913, 0.382, 22.326], [5.357, 3.365, 17.111], [7.162, 8.396, 20.555], [5.529, 9.255, 14.878], [1.769, 9.82, 18.544], [9.023, 9.884, 18.547], [1.957, 8.614, 16.873], [3.697, 0.766, 18.276], [10.48, 6.095, 18.286], [10.211, 3.917, 14.072], [3.652, 5.672, 20.363], [8.738, 3.429, 16.82], [8.918, 4.26, 20.847], [8.911, 5.635, 22.314], [5.69, 4.415, 18.784], [5.442, 1.79, 18.559], [8.92, 0.383, 22.324], [5.415, 0.383, 22.327], [5.412, 9.513, 20.854], [1.975, 3.256, 16.785], [3.661, 0.421, 20.37], [1.993, 2.005, 18.732], [0.167, 3.145, 20.565], [3.658, 6.924, 21.948], [1.915, 4.263, 20.851], [0.325, 0.958, 18.355], [0.166, 0.423, 20.366], [0.16, 8.397, 20.558], [5.418, 2.825, 22.374], [1.907, 8.076, 22.378], [9.311, 4.942, 15.588], [5.352, 9.702, 18.712], [3.717, 9.93, 16.731], [3.666, 1.676, 21.954], [7.053, 2.094, 16.636], [0.102, 7.748, 16.892], [5.046, 6.871, 18.143], [1.917, 2.825, 22.381], [5.412, 8.073, 22.376], [8.786, 4.662, 18.646], [3.536, 7.378, 16.345], [7.159, 6.926, 21.943], [1.377, 4.006, 15.154], [7.157, 5.671, 20.359], [5.355, 8.641, 16.846], [8.912, 9.513, 20.85], [0.166, 1.674, 21.954], [7.011, 9.968, 16.878], [2.094, 6.738, 18.266], [8.724, 8.62, 16.93], [7.168, 3.146, 20.56], [8.908, 8.075, 22.375], [5.46, 3.847, 15.076], [0.864, 1.445, 16.499], [1.91, 9.513, 20.851], [3.66, 8.396, 20.564], [3.72, 2.17, 16.751], [4.942, 1.377, 14.428], [1.911, 5.633, 22.325], [8.916, 2.826, 22.381], [8.73, 7.153, 18.481], [0.16, 6.927, 21.948], [9.013, 9.825, 15.291], [3.552, 4.731, 17.237], [1.64, 9.623, 15.263], [7.085, 7.38, 16.535], [3.636, 10.12, 14.173], [7.222, 5.612, 14.528], [0.15, 0.537, 14.496], [9.297, 2.272, 15.14], [7.062, 4.667, 16.719], [7.047, 0.484, 14.91]]}, "run_times": ["melt and quench of 2 cells with the learned potential PET-MAD, 64 runs (154 atoms): 2,004 to 4,438 s each on 4 vCPUs (AMD EPYC, Intel Xeon).", "r²SCAN relaxation, 128 runs (154 atoms): 98 to 738 s each on 16 vCPUs (AMD EPYC, Intel Xeon).", "HSE06 single point, 4 runs (154 atoms): 364 to 607 s each on 16 vCPUs (AMD EPYC)."]}